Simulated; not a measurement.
{"formula": "Na2LiZnBr5", "space_group": "Cmc2_1", "property": "refractive index and optical absorption", "method": {"name": "r²SCAN+rVV10 by independent particles, moved to HSE06's gap, without excitons, local fields, phonons or spin–orbit coupling", "program": "dft", "known_error": "In our tests on 54 crystals with direct gaps over 1.2 eV, it missed the refractive index measured below the gap by 3% on average, while Abbe numbers were about a quarter too high, and absorption near the edge was often only half the measured."}, "notes": ["The onsets rest on HSE06's gap, which is too narrow in such halides, and leave out excitons, which lower a real edge and so take back part of that error. In our tests on five, that gap lay from 1.5 eV under the measured edge of absorption to 0.3 above it.", "The remaining notes are on the crystal's structure and ground state.", "The gap of a halide in r²SCAN+rVV10 is typically 25 to 35% too narrow, by our tests."], "caution": "Some of these results are doubtful; see the notes after them.", "structure": {"cell": {"a": 3.928, "b": 18.466, "c": 12.531}, "sites": [["Na", "4a", 0, 0.1326, 0], ["Na", "4a", 0, 0.1364, 0.3551], ["Li", "4a", 0, 0.2171, 0.7127], ["Zn", "4a", 0, 0.438, 0.1047], ["Br", "4a", 0, 0.0409, 0.7135], ["Br", "4a", 0, 0.2988, 0.3471], ["Br", "4a", 0, 0.3534, 0.6818], ["Br", "4a", 0, 0.3138, 0.0461], ["Br", "4a", 0, 0.4959, 0.4441]], "relaxed_in": "r²SCAN+rVV10", "starting_structure": "a calculated one from the Alexandria database"}, "values": {"refractive_index_at_long_wavelengths": 1.8, "electronic_permittivity": 3.25, "refractive_index_at_589_nm": 1.84, "refractive_index_at_589_nm_by_polarisation": {"along a": 1.83, "along b": 1.83, "along c": 1.85}, "birefringence_at_long_wavelengths": 0.021, "birefringence_at_589_nm": 0.023, "abbe_number": 33, "onset_of_direct_absorption_at_1_per_μm_eV": 4.68, "onset_above_band_gap_eV": 0.1, "onset_of_direct_absorption_at_10_per_μm_eV": 5.83, "direct_absorption_at_589_nm_per_μm": 0, "efficiency_of_an_ideal_solar_cell_0.5_μm_thick_by_direct_absorption_percent": 0.0}, "ground_state": {"method": "r²SCAN+rVV10", "program": "dft", "energy_above_hull_meV_per_atom": 37, "magnetic_order": "none"}, "notes_on_the_results": {"notes": ["Every transition is moved up by 0.70 eV, which makes the least direct gap 4.58 eV, as in HSE06. That is also its band gap.", "The transition across r²SCAN+rVV10's least direct gap, at Γ, is weak: its Kane energy 2|p|²/m is 0.48 eV, as a mean over polarisations (1.4 along a, 0.00 along b and 0.00 along c). That is summed over the 2 transitions within about 0.03 eV of the lowest. The first transition at that point whose mean Kane energy is 1 eV or more lies 0.08 eV higher.", "Some polarisation reaches 1 per μm at 4.67 eV, and at 4.76 eV all of them do, a spread of 0.08 eV. By axis, it is first reached at 4.76 eV along a, 4.68 eV along b and 4.67 eV along c.", "Up to 12 eV, the mean ε₂, smoothed by 0.1 eV, has a peak of 5.3 at 8.8 eV.", "Spin–orbit coupling, which is left out, narrows the least direct gap by 0.12 eV, and may move the onsets by as much.", "The remaining notes are on the crystal's structure and ground state.", "The crystal's relaxation moved far from the starting structure."]}, "run_times": {"this_property": ["HSE06 single point with band energies (18 atoms, 10 k-points, bands at 4 k-points): 19 s on 16 vCPUs (Intel Xeon).", "r²SCAN+rVV10 single point with independent-particle optics (18 atoms, 81 k-points, 151 bands, k·p interpolation between the k-points): 57 s on 16 vCPUs (Intel Xeon).", "r²SCAN+rVV10 single point with independent-particle optics (18 atoms, 81 k-points, 1 k-point for the optics, 42 empty bands): 12 s on 16 vCPUs (AMD EPYC).", "Together these used 23 vCPU-minutes."]}}